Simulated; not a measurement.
{"formula": "CeRu2CP", "space_group": "Cmcm", "property": "relaxed structure and formation energy", "method": {"name": "r²SCAN", "program": "dft", "known_error": "On compounds other than oxides and halides in our tests, it missed measured formation enthalpies by 0.06 eV per atom and volumes by 1.6% on average."}, "notes": ["A learned potential took the relaxation's first steps, and DFT finished it. No distortion of lower symmetry was looked for, except any that an order of spins or orbitals brings, so the crystal may be unstable against one.", "The hull is built from a list of measured and predicted phases of these elements, in the same method. Most of those were relaxed by a learned potential and then loosely by DFT, which in a few left the potential's cell as it was.", "In our tests the cohesive energies of 22 transition metals missed by 0.4 eV per atom on average, and a compound carries its elements' errors in proportion.", "The states at the Fermi level are averaged over about 0.1 eV.", "Our list of phases has no other structure of this formula, so none was compared.", "r²SCAN leaves the 4f electron of trivalent Ce at the Fermi level, which can make an insulator a metal. A partly filled 4f shell has several states in r²SCAN, and a calculation can end in one that is up to 0.1 eV per atom above the lowest.", "r²SCAN can give a metal moments that are too large, or that the real one lacks, and can choose the wrong order.", "The moment on Ce is the spin alone, without the orbital moment, which opposes the spin and is usually larger."], "caution": "Some of these results are doubtful; see the notes after them.", "values": {"formation_energy_eV_per_atom": -0.738, "energy_above_hull_meV_per_atom": 0, "cohesive_energy_eV_per_atom": 6.25, "band_gap_eV": 0.0, "states_at_fermi_level_per_eV_per_atom": 0.42, "unenhanced_sommerfeld_coefficient_mJ_per_K2_per_mol_of_atoms": 0.99, "density_g_per_cm3": 8.47, "volume_Å3_per_atom": 15.11, "magnetic_order": "antiferromagnetic", "kind_of_order_is_decided_in_this_method": false, "net_moment_μB_per_formula_unit": 0.0, "dimensions_of_bonding": 3, "is_polar": false, "nearest_neighbours_Å": {"Ru–C": 1.87, "Ru–P": 2.44, "Ce–C": 2.68}, "neighbours": {"Ce": "4 C at 2.68 Å, 3 P (1 at 3.06 and 2 at 3.13 Å), 10 Ru (4 at 3.17, 4 at 3.37 and 2 at 3.43 Å) and 2 Ce at 3.70 Å", "Ru": "1 C at 1.87 Å, 3 P (1 at 2.44 and 2 at 2.48 Å), 3 Ru at 2.78 Å and 5 Ce (2 at 3.17, 2 at 3.37 and 1 at 3.43 Å) [RuCP₃ tetrahedron, angles 103 to 112°]", "C": "2 Ru at 1.87 Å (180° apart) and 4 Ce at 2.68 Å", "P": "6 Ru (2 at 2.44 and 4 at 2.48 Å) and 3 Ce (1 at 3.06 and 2 at 3.13 Å)"}, "lowest_mixture_of_other_formulas": [{"formula": "Ce2Ru6C5", "space_group": "P4/mbm", "share_of_atoms": 0.455, "formation_energy_eV_per_atom": -0.198, "structure_is_by_analogy": true}, {"formula": "Ce5Ru19P12", "space_group": "P-62m", "share_of_atoms": 0.36, "formation_energy_eV_per_atom": -0.95, "structure_is_from": "the Materials Project"}, {"formula": "CeP", "space_group": "Fm-3m", "share_of_atoms": 0.16, "formation_energy_eV_per_atom": -1.767, "structure_is_from": "the Materials Project"}, {"formula": "C", "share_of_atoms": 0.025}], "energy_above_that_mixture_meV_per_atom": -23}, "structure": {"cell": {"a": 3.876, "b": 11.026, "c": 7.073}, "sites": [["Ce", "4c", 0, 0.4509, 0.25], ["Ru", "8f", 0, 0.1662, 0.0534], ["C", "4a", 0, 0, 0], ["P", "4c", 0, 0.7281, 0.25]], "relaxed_in": "r²SCAN", "before_relaxation": {"source": "a calculated one from the Materials Project", "space_group": "Cmcm", "cell": {"a": 3.872, "b": 11.074, "c": 7.109}, "sites": [["Ce", "4c", 0, 0.4525, 0.25], ["Ru", "8f", 0, 0.1669, 0.0548], ["C", "4a", 0, 0, 0], ["P", "4c", 0, 0.7287, 0.25]]}}, "notes_on_the_results": {"notes": ["The formation energy is relative to fcc Ce, hcp Ru, graphite and black P (measured enthalpies usually start from red P or else from white P, which lies higher).", "The relaxed crystal is itself among the listed phases, one from the Materials Project, and the Materials Project or the COD lists a sample in its space group.", "The magnetic order is undecided, since the lowest states are too close to rank with confidence."]}, "run_times": {"relaxation_and_ground_state": ["r²SCAN single point, 6 runs (10 atoms): from 33 s (72 k-points, spin-polarised) to 3.0 min (300 k-points, spin-polarised, light settings) on 4 vCPUs (AMD EPYC), summing to 9.7 min.", "r²SCAN single point, 12 runs (spin-polarised): from 38 s (10 atoms, 400 k-points, light settings) to 5.4 min (20 atoms, 378 k-points) on 16 vCPUs, summing to 19 min.", "r²SCAN relaxation (10 atoms, 240 k-points, spin-polarised, 6 steps): 85 s on 16 vCPUs (AMD EPYC).", "r²SCAN single point with band energies (20 atoms, 378 k-points, bands at 217 k-points, spin-polarised): 8.3 min on 16 vCPUs (Intel Xeon).", "Together these used 8.3 vCPU-hours."]}}